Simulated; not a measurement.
{"property": "capture of carriers at a defect's level", "host": "α-Al₂O₃", "formula": "Al2O3", "space_group": "R-3c", "defect": "Ca on a site of Al next to Ga on a site of Al", "symbol": "Ca_Al–Ga_Al", "level": "(+1/0)", "series": ["Capture at the levels of Ca_Al–Ga_Al in α-Al₂O₃", "Capture at the (+1/0) level of Ca_Al in α-Al₂O₃, alone and with a neighbouring defect", "Capture at the (+1/0) level of Ga_Al in α-Al₂O₃, alone and with a neighbouring defect"], "method": "Every value is calculated by DFT, and not measured, in our plane-wave PAW DFT code. Each is under its method's name: the screened hybrid HSE06; DD-r²SCAN, which is r²SCAN with a share of 1/ε∞ = 0.322 of unscreened exact exchange; the middle-range hybrid HISS; or plain r²SCAN, whose gap is too narrow. The cell has 190 sites, on r²SCAN's lattice, with one mean-value k-point and smooth cutoffs centred on 510 eV (HSE06 and HISS) and 540 eV (DD-r²SCAN and r²SCAN). Each charge's start came from a search of many sites, shapes and spins in r²SCAN and HSE06, on an earlier build. HSE06 relaxed those starts. To find two states that a downhill path joins, one charge's structure is then given the other charge and relaxed. Each method relaxed both states at those spins, and followed each along the line through the minima, with closed shells kept unpolarised. Lower electronic states were searched for at both minima's structures, and not at the other points. The points take a looser SCF tolerance than the default, which moved a test's energy by under 0.2 meV. Where the carrier leaves its orbital on the defect, the difference of the two curves is extended as a straight line. Levels have Kumagai and Oba's correction (Phys. Rev. B 89, 195205), and count from that method's own band edges. The ions beyond the cell are added, as a second vibration that a point charge displaces, to the relaxation energies, Huang–Rhys factors, light, barriers and cross-sections. Cross-sections follow Alkauskas, Yan and Van de Walle (Phys. Rev. B 90, 075202), on each method's anharmonic curves. All take HSE06's electron–phonon coupling with the bands within 26 meV of the edge, uncorrected for the cell's charge, and a point charge's Sommerfeld factor at HSE06's harmonic mean mass. That analysis is by our own code. There is no spin–orbit coupling, dispersion term, vibrational entropy or narrowing of the gap by vibrations.", "lab_check": {"result": "This kind missed most of the marks that were set before it was compared with measurements. Only its levels passed. The figures are HSE06's, mostly for Si, Ge and GaN, and no gate oxide or silicon nitride was checked.", "levels": "Passed in HSE06 and DD-r²SCAN, and missed in the other two. 55 of 57 were found, and missed by 0.13 eV on average (10% of the gap), and by up to 0.67. DD-r²SCAN's missed by 0.13, HISS's by 0.18 and r²SCAN's by 0.28. Differences within a host missed by 0.14 eV, which is 90% of their mean size, though those over 0.2 eV had the right sign in 93% of pairs. The only three in oxides (Ga₂O₃ and ZnO) were all about 0.4 eV too shallow (34 to 71% of their depth). HSE06's gaps of GaN and AlN are 8% too narrow, and the other hybrids' 5 to 16% too wide. Oxides' gaps may be further off.", "relaxation_energies": "Missed. 20 were too large by 0.17 eV on average (53% of the measured mean), as an offset and not a factor, and the other hybrids' were larger still. In GaN about 0.07 eV of that comes from how the measured ones are defined. Changes within a host were good to 28%, and those over 0.1 eV had the right sign in 96% of pairs. Ten phonon energies were 37% too low, largely as they leave out the ions beyond the cell.", "light": "Missed. All 16 energies were too low, by 0.45 eV on average (17%; DD-r²SCAN's missed by 12% and HISS's by 11%) and by up to 1.3 in ZnO, though changes over 0.2 eV within a host all had the right sign. Ten widths in GaN were within 11% on average, but their order was unreliable.", "cross_sections": "Missed badly. 30 of 44 got a value. The 16 that release under three times their relaxation energy were off by a median factor of 10, and by up to 10⁵. The other 14 were off by a median factor of about 6,000, and by up to 10¹⁰ or more, nearly all too low, as were all 7 at attractive centres.", "barriers": "Missed. The cross-sections' own had a value for only 11, which missed by 0.02 eV on average, or as much as their size. Of the 16 classical barriers on the curves, 8 were under 0.1 eV, and the rest were 0.12 to 2.3 eV. So a high barrier or a small cross-section here doesn't show that the real capture is slow."}, "known_error": "A random sample, of 69 levels of 25 defects, was repeated in HSE06 in a cell about twice as large, at one k-point. In gaps over 2 eV the levels moved by 0.3% of the gap on average, the relaxation energies by 1.5% of their mean and the barriers by 5% of theirs. In narrower gaps those were 1.3%, 7% and 27%, the last mostly in a few cases. Cross-sections typically moved under twofold, but at worst by over 10⁵ (in Ge). By the later, fuller set of those repeats, about one in nine distances between the minima, and one in seven Huang–Rhys factors, moved by 10% or more. Searching 26 crossings in all coordinates changed their barriers by about 20% of their mean, and lowered 5 by over 0.1 eV. In a small cell, VASP's HSE06 repeated 172 sums of the two relaxation energies to 0.3% of their mean in the wider gaps, and to 0.5% in the narrower. In one more it ended in another electronic state, and was 55% higher. A barrier that rests on an extended curve is rough. Searching 61 defects again, with three times the random moves, found a lower state at 7 of their 183 stable charges (4%).", "definitions": "Q is the mass-weighted distance along the straight line from the higher charge's minimum (x = 0) to the lower's (x = 1). A charge's relaxation energy is its energy at the other's structure above its own minimum. Its phonon energy is from the cell's curvature along Q about that minimum, and its Huang–Rhys factor counts the phonons in its relaxation. A barrier on the curves is the least classical energy at which the two states meet, with the carrier at its band's edge. Tunnelling or a crossing off the line can make a real activation energy far lower, and a repulsive centre's field adds to it. Marcus's is (released − λ)²/4λ, for the mean relaxation energy λ, where the two are within twofold. A capture is inverted if it releases more than the final charge's relaxation energy. Light's energies are vertical ones, between the level and that band's edge. They're given where they lie in the gap and both charges keep the carrier on the defect, and don't show that it glows. A width is at half height, for a Gaussian. It takes one vibration along the line for all those in the cell, and so is narrower than they would give wherever soft and stiff ones both take part. A cross-section is for direct capture by many phonons alone, into one final structure, and is the coefficient over √(3kT/m), with the density-of-states mass. It leaves out capture through excited or hydrogen-like states, other vibrations, Auger capture and light, so a real one can be far larger. The carrier is taken to be in its band, though many oxides trap holes by themselves. A host's atom between the sites, with an empty site beside it, has sometimes just swung aside by about 1 Å, with its bonds whole. A small v is a vacancy.", "notes_with_values_in_HSE06_unless_they_name_another_method": ["Some of these results are doubtful; see the notes after them."], "band_gap_eV": {"HSE06": 8.11, "DD-r²SCAN": 10.15, "HISS": 9.45, "r²SCAN": 7.15}, "level_above_valence_band_eV": {"HSE06": 0.63, "DD-r²SCAN": 1.6, "HISS": 1.06, "r²SCAN": 0.08}, "distance_between_the_minima_u½Å": {"HSE06": 1.64, "DD-r²SCAN": 1.71, "HISS": 1.72, "r²SCAN": 0.97}, "longest_move_of_an_atom_Å": {"HSE06": 0.16, "DD-r²SCAN": 0.17, "HISS": 0.17, "r²SCAN": 0.08}, "part_of_each_relaxation_energy_from_ions_beyond_the_cell_eV": 0.39, "states": [{"charge": 1, "net_spin_μB": 2, "structure_in_HSE06": "One Ca lies 0.31 Å from a 6-fold site of Al, with 6 O at 2.08 to 2.30 Å. One Ga lies on a 6-fold site of Al, with 6 O at 1.84 to 2.33 Å. Those two atoms are 3.39 Å apart.", "relaxation_is_a_rough_one_from_an_extended_curve_in": "HSE06 and r²SCAN", "relaxation_energy_eV": {"HSE06": 1.31, "DD-r²SCAN": 1.43, "HISS": 1.39, "r²SCAN": 0.55}, "phonon_energy_meV": {"HSE06": 54, "DD-r²SCAN": 58, "HISS": 58, "r²SCAN": 38}, "Huang_Rhys_factor": {"HSE06": 21.0, "DD-r²SCAN": 21.0, "HISS": 21.0, "r²SCAN": 7.7}}, {"charge": 0, "net_spin_μB": 1, "structure_in_HSE06": "One Ca lies 0.31 Å from a 6-fold site of Al, with 6 O at 2.08 to 2.32 Å. One Ga lies on a 6-fold site of Al, with 6 O at 1.84 to 2.30 Å. Those two atoms are 3.36 Å apart.", "relaxation_energy_eV": {"HSE06": 1.53, "DD-r²SCAN": 1.89, "HISS": 1.9, "r²SCAN": 0.71}, "phonon_energy_meV": {"HSE06": 64, "DD-r²SCAN": 66, "HISS": 66, "r²SCAN": 64}, "Huang_Rhys_factor": {"HSE06": 21.0, "DD-r²SCAN": 26.0, "HISS": 27.0, "r²SCAN": 8.6}}], "electron_capture": {"reaction": "Ca_Al–Ga_Al(+1) + e⁻ → Ca_Al–Ga_Al(0)", "centre": "attractive", "energy_released_eV": {"HSE06": 7.48, "DD-r²SCAN": 8.55, "HISS": 8.39, "r²SCAN": 7.07}, "barrier_rests_on_an_extended_curve_in": "HSE06, DD-r²SCAN, HISS and r²SCAN", "barrier_on_the_curves_eV": {"HSE06": "over 2.5", "DD-r²SCAN": "over 2.5", "HISS": "over 2.5", "r²SCAN": "over 2.5"}, "Marcus's_barrier_eV": {"HSE06": "over 2.5", "DD-r²SCAN": "over 2.5", "HISS": "over 2.5", "r²SCAN": "over 2.5"}, "emitted_light_eV": {"HSE06": 5.95, "DD-r²SCAN": 6.66, "HISS": 6.48, "r²SCAN": 6.36}, "its_width_at_0_K_eV": {"DD-r²SCAN": 0.92, "HISS": 0.92, "r²SCAN": 0.57}, "absorbed_light_that_frees_the_carrier_eV": {"DD-r²SCAN": 9.98}, "doubts_on_the_cross_section": "In HSE06 the capture releases over three times its relaxation energy, where one vibration gives far too little, and other routes usually take over. The coupling was taken at a minimum beyond the stretch over which the curves follow one orbital, so it may be another orbital's. An attractive centre often captures much faster through its hydrogen-like states.", "direct_multiphonon_cross_section_at_300_K_cm²": {"HSE06": "under 1e-24", "DD-r²SCAN": "under 1e-24", "HISS": "under 1e-24", "r²SCAN": "under 1e-24"}, "in_HSE06": {"coupling_eV_per_u½Å": 0.014, "coupling_taken_at": "Ca_Al–Ga_Al(+1)", "Sommerfeld_factor_at_300_K": 10.0}}, "hole_capture": {"reaction": "Ca_Al–Ga_Al(0) + h⁺ → Ca_Al–Ga_Al(+1)", "centre": "neutral", "energy_released_eV": {"HSE06": 0.63, "DD-r²SCAN": 1.6, "HISS": 1.06, "r²SCAN": 0.08}, "barrier_rests_on_an_extended_curve_in": "HSE06, DD-r²SCAN, HISS and r²SCAN", "barrier_on_the_curves_eV": {"DD-r²SCAN": 0.01, "HISS": 0.04}, "Marcus's_barrier_eV": {"HSE06": 0.11, "DD-r²SCAN": 0.0, "HISS": 0.05, "r²SCAN": 0.12}, "emitted_light_eV": {"DD-r²SCAN": 0.17}, "absorbed_light_that_frees_the_carrier_eV": {"HSE06": 2.17, "DD-r²SCAN": 3.48, "HISS": 2.96, "r²SCAN": 0.79}, "doubts_on_the_cross_section": "The coupling was taken at a minimum beyond the stretch over which the curves follow one orbital, so it may be another orbital's.", "direct_multiphonon_cross_section_at_300_K_cm²": {"HSE06": 8.9e-16, "DD-r²SCAN": 1.6e-14, "HISS": 6e-15, "r²SCAN": 3.5e-16}, "its_range_among_the_hybrids_in_decades": 1.3, "in_HSE06": {"coupling_eV_per_u½Å": 0.048, "coupling_taken_at": "Ca_Al–Ga_Al(+1)", "Sommerfeld_factor_at_300_K": 1.0, "coefficient_at_300_K_cm³_per_s": 7.1e-09, "cross_section_cm²": {"150 K": 9.6e-16, "450 K": 1e-15}, "its_activation_energy_near_300_K_eV": 0.01}}, "agreement_between_methods": {"the_level_lies": {"in the gap's lower half": "HSE06, DD-r²SCAN, HISS and r²SCAN"}, "the_lower_barrier_on_the_curves_is": {"the hole's": "HSE06, DD-r²SCAN, HISS and r²SCAN"}, "the_electron's_capture_is": {"inverted": "HSE06, DD-r²SCAN, HISS and r²SCAN"}, "the_hole's_capture_is": {"not inverted": "HSE06, HISS and r²SCAN", "inverted": "DD-r²SCAN"}, "range_of_λ_among_the_hybrids_as_percent_of_its_mean": 15}, "atoms_in_HSE06": {"orbital_that_takes_the_carrier": "By Löwdin's projections at x = 0.5 and one k-point, which can make like atoms differ, it has 43% on O7 (mostly p) and 32% on O13 (mostly p), and 10% on the half of the atoms that is furthest from the defect.", "bonds_and_near_distances_that_change_most_Å_from_+1_to_0": ["O7–O13 2.13 → 2.37", "Al4–O13 1.964 → 1.808", "Al2–O13 2.118 → 1.989", "Al2–O12 1.825 → 1.912", "O7–Ca1 2.161 → 2.079", "Al1–O7 1.873 → 1.793", "Al3–O15 1.905 → 1.985"], "columns": "atom | place at x = 0, in Å from the defect's middle | move to x = 1, in Å | moments at x = 0 and 1, in μB | Bader charges likewise", "nearest_atoms": ["Ca1 | -0.06 -1.35 -1.02 | 0.04 0.05 -0.01 | 0.04 0.02 | 1.56 1.54", "Ga1 | 0.06 1.35 1.02 | -0.01 0.01 0.00 | 0.01 0.00 | 2.02 2.02", "O1 | 0.98 -0.11 1.67 | -0.01 0.00 -0.01 | 0.00 0.00 | -1.60 -1.60", "O2 | 0.77 2.92 1.69 | 0.00 0.00 0.00 | 0.00 0.00 | -1.59 -1.59", "O3 | -1.71 1.29 1.75 | 0.00 0.00 0.00 | 0.00 0.00 | -1.61 -1.61", "O4 | -0.89 0.55 -0.45 | -0.01 0.02 0.00 | 0.29 0.34 | -1.36 -1.32", "O5 | 1.93 -1.51 -0.45 | 0.03 0.00 0.01 | 0.00 0.00 | -1.67 -1.68", "O6 | 1.48 1.35 -0.51 | 0.00 -0.01 0.00 | 0.00 0.00 | -1.65 -1.65", "O7 | -1.19 -3.10 -0.44 | 0.12 0.10 -0.01 | 0.44 0.00 | -1.31 -1.68", "O8 | -1.53 -1.40 -2.74 | 0.01 0.00 0.00 | 0.00 0.00 | -1.69 -1.69", "O9 | 0.74 -0.04 -2.73 | 0.01 0.02 -0.02 | 0.01 0.00 | -1.68 -1.69", "O10 | 0.78 -2.68 -2.71 | 0.02 0.01 -0.01 | 0.01 0.01 | -1.68 -1.69", "O11 | -0.75 2.75 -0.65 | 0.00 -0.02 0.01 | 0.56 0.51 | -1.20 -1.24", "O12 | -1.58 -1.23 1.60 | -0.03 -0.01 0.01 | 0.01 0.01 | -1.72 -1.72", "Al1 | 0.03 -4.25 0.41 | -0.02 0.06 -0.05 | 0.01 0.00 | 2.59 2.59", "Al2 | -2.39 -2.72 0.94 | 0.01 -0.08 -0.11 | 0.01 0.00 | 2.58 2.59", "O13 | -3.09 -4.05 -0.56 | -0.10 0.00 0.06 | 0.41 0.00 | -1.36 -1.72", "O14 | 3.92 -2.81 -0.50 | 0.02 0.00 0.00 | 0.00 0.00 | -1.72 -1.72", "Al3 | -2.33 -5.56 -1.38 | -0.05 0.06 0.06 | 0.01 0.00 | 2.59 2.59", "Al4 | -4.80 -4.12 0.41 | 0.02 -0.01 -0.05 | 0.02 0.00 | 2.59 2.59", "O15 | -1.62 -6.78 -2.66 | -0.02 0.01 0.01 | 0.00 0.00 | -1.73 -1.72"]}, "curves_in_HSE06": {"columns": "x | Q in u½Å | the cell's energy in eV above its own minimum, of Ca_Al–Ga_Al(+1) | of Ca_Al–Ga_Al(0). Brackets mark a point that the curve leaves out, as one charge's electrons are changing their state there or before it, and a dash one that wasn't obtained.", "points": ["-1.56 | -2.56 | 2.612 | –", "-1.16 | -1.91 | 1.409 | –", "-0.78 | -1.27 | 0.610 | –", "-0.40 | -0.65 | 0.156 | (1.433)", "0.00 | 0.00 | 0.000 | (1.138)", "0.25 | 0.41 | 0.056 | 0.725", "0.50 | 0.82 | 0.212 | 0.326", "0.75 | 1.23 | (0.422) | 0.082", "1.00 | 1.64 | (0.578) | 0.000", "1.33 | 2.17 | (0.755) | 0.144", "1.67 | 2.73 | – | 0.607", "2.00 | 3.28 | – | 1.409", "2.35 | 3.85 | – | 2.612"]}, "host_crystal": {"primitive_cell_Å": ["-4.7596 0.0000 0.0000", "2.3798 -4.1219 0.0000", "-2.3798 1.3740 4.3321"], "supercell_matrix": [[-2, -3, -1], [0, 2, -1], [3, 0, -1]], "nearest_image_Å": 12.7, "means_over_directions_in_r²SCAN": {"optical_permittivity": 3.1, "static_permittivity": 10.1, "mean_longitudinal_optical_phonon_meV": 108}, "masses_of_one_band_and_valley_in_HSE06": {"electron": {"density_of_states": 0.38, "harmonic_mean": 0.38}, "hole": {"density_of_states": 2.1, "harmonic_mean": 0.9}}}, "notes_on_the_results": {"notes_with_values_in_HSE06_unless_they_name_another_method": ["The search for starts, in HSE06 or r²SCAN, met a state well under its own lowest Ca_Al–Ga_Al(+1), at this charge or another, in which the host had rearranged further or another defect had formed. That state wasn't taken as a start.", "In HSE06 and HISS the carrier changes its orbital on the defect between the minima. The curves keep to one orbital, so barriers beyond that change are less sure."]}, "run_times": ["HSE06 relaxation and search for lower electronic states in our DFT code, 3 runs (190 atoms): 22 to 46 s each on one H100.", "HSE06 in our DFT code: both charges' relaxations, the points of both curves, and the searches for lower electronic states (190 atoms): 182 s on one H100.", "HSE06 relaxation of the perfect supercell, and band edges in the primitive cell, in our DFT code (190 atoms): 22 s on one H200.", "HSE06 electron–phonon couplings with the band edges in our DFT code (190 atoms): 138 s on one H100.", "DD-r²SCAN in our DFT code: both charges' relaxations, the points of both curves, and the searches for lower electronic states (190 atoms): 334 s on one H100.", "DD-r²SCAN relaxation of the perfect supercell, and band edges in the primitive cell, in our DFT code (190 atoms): 14 s on one H200.", "HISS in our DFT code: both charges' relaxations, the points of both curves, and the searches for lower electronic states (190 atoms): 294 s on one H100.", "HISS relaxation of the perfect supercell, and band edges in the primitive cell, in our DFT code (190 atoms): 28 s on one H200.", "r²SCAN in our DFT code: both charges' relaxations, the points of both curves, and the searches for lower electronic states (190 atoms): 837 s on 32 vCPUs (Intel Xeon 6975P-C).", "r²SCAN relaxation of the perfect supercell, and band edges in the primitive cell, in our DFT code (190 atoms): 12 s on 32 vCPUs (AMD EPYC)."]}